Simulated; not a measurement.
{"formula": "BiTa3O9", "space_group": "P2_1/m", "property": "vacancy", "of": {"defect": "Ta vacancy", "site": ["Ta", "4f", 0.4729, 0.0062, 0.6995], "charge": 0}, "method": {"name": "r²SCAN supercell, relaxed in a fixed cell", "program": "dft", "known_error": "In 25 pure metals the vacancy's energy was 0.3 eV from the measured one on average and up to 1.1 eV off, and five vacancies other than O's in compounds with a gap were 0.2 to 1.1 eV too low; no alloy or metallic compound was checked, and of magnetic compounds only two oxides, whose O vacancies were 0.3 and 0.9 eV too high."}, "notes": ["It is in a supercell of 104 atoms that repeats every 11.2 Å.", "In the compound the chemical potential of Ta is at most its element's, and wherever it is lower, the vacancy costs less by as much.", "Only the neutral defect was calculated, though in a crystal with a gap a charged one may cost less.", "An element's sites are numbered in the order in which the structure lists them.", "The values leave out spin–orbit coupling.", "The remaining notes are on the crystal's structure and ground state.", "With spin–orbit coupling a gap in r²SCAN is usually too narrow, so it needn't be nearer the real one than the gap without."], "caution": "Some of these results are doubtful; see the notes after them.", "values": {"formation_energy_with_its_atom_put_in_its_element_eV": 14.53, "the_same_with_no_atom_moved_eV": 19.45, "element_as": "bcc Ta (space group Im-3m)", "change_of_net_moment_muB": 1.0}, "structure": {"cell": {"a": 5.393, "b": 7.545, "c": 8.25, "beta": 92.55}, "sites": [["Bi", "2e", 0.0409, 0.25, 0.438], ["Ta", "2a", 0, 0, 0], ["Ta", "4f", 0.4729, 0.0062, 0.6995], ["O", "2e", 0.087, 0.25, 0.9838], ["O", "2e", 0.3518, 0.25, 0.6601], ["O", "2e", 0.435, 0.25, 0.3122], ["O", "4f", 0.1573, 0.5563, 0.789], ["O", "4f", 0.2664, 0.537, 0.4681], ["O", "4f", 0.3176, 0.55, 0.1228]], "relaxed_in": "r²SCAN", "starting_structure": "a calculated one from the Alexandria database"}, "ground_state": {"method": "r²SCAN", "program": "dft", "energy_above_hull_meV_per_atom": 11, "magnetic_order": "none"}, "notes_on_the_results": {"notes": ["Of the sites that DFT relaxed, the cheapest is Ta2.", "Relaxing moves the nearest atoms: 6 O by between 0.65 Å inwards and 0.26 Å outwards. That counts only the distance from the site, and the whole move is up to 1.81 Å. The distances that shorten by 0.4 Å or more, to under 3.6 Å, are 1 O–O from 3.00 to 1.25 Å, 1 O–O from 2.80 to 1.48 Å, 1 O–Ta from 3.88 to 3.26 Å, 1 O–Ta from 4.81 to 3.39 Å, 1 Bi–O from 5.01 to 3.41 Å, 1 O–O from 2.81 to 2.29 Å and 3 more, which may include new bonds.", "The crystal's gap in r²SCAN is 3.42 eV, and the vacancy leaves 1.0 empty states in it, about 1.5 eV above the valence band.", "Many real oxides, nitrides and halides trap a hole on one or two anions beside a cation's vacancy, and a functional without exact exchange tends to spread it. So such a vacancy's empty levels may lie much deeper in the gap, and nothing here shows that it is a shallow acceptor.", "The vacancy is set against the supercell relaxed without it, which lies 0.04 eV under the undistorted crystal. A learned potential (PET-OMat) gave DFT its first guess. It also pushed the atoms around this vacancy to look for other minima, and the lowest that it reached in that way led DFT to the form that counts. Such a search can miss a still lower one. Ten further starting structures for DFT, on one of the sites, had a new bond or two between the vacancy's anions, or one anion moved into the empty site. Those gave no clearly lower form. Also relaxed: Ta2 from a starting structure with an anion in the empty site, 0.17 eV higher (its largest move is O's 1.72 Å and its shortest new contact is O–O at 1.28 Å); Ta2 from a starting structure with bonded anions, 0.21 eV higher (its largest move is O's 2.11 Å and its shortest new contact is O–O at 1.30 Å); Ta2 from a starting structure with an anion in the empty site, 0.25 eV higher (its largest move is O's 1.79 Å and its shortest new contact is O–O at 1.24 Å); Ta2 from a starting structure with bonded anions, 1.79 eV higher; Ta2 from a starting structure with bonded anions, 2.53 eV higher; Ta2 from a starting structure with bonded anions, 2.63 eV higher; Ta2 from a starting structure with bonded anions, 2.88 eV higher; Ta2 from the undistorted crystal, 3.22 eV higher; Ta2 from a starting structure with bonded anions, 3.59 eV higher. A further site was relaxed only with that potential, which puts Ta1 higher, though it can misrank them.", "The remaining notes are on the crystal's structure and ground state.", "Without spin–orbit coupling, a wide gap in r²SCAN of an oxide of Bi is typically within about 10% of the measured edge of absorption."]}, "run_times": {"this_property": ["The learned potential PET-OMat, relaxations of a supercell with a vacancy (103 atoms, 2 defect positions): 2.9 min on 16 vCPUs (AMD EPYC).", "r²SCAN relaxation in a fixed cell, 25 runs (9 k-points): from 57 s (104 atoms, 8 steps) to 4.6 min (103 atoms, 29 steps) on 16 vCPUs (AMD EPYC), summing to 76 min.", "r²SCAN single point, 28 runs: from 60 s (104 atoms, 12 k-points) to 2.3 min (103 atoms, 9 k-points, spin-polarised) on 16 vCPUs (AMD EPYC), summing to 40 min.", "r²SCAN single point, 2 runs (26 atoms): 15 s (36 k-points) and 19 s (48 k-points) on 4 vCPUs (AMD EPYC).", "Together these used 32 vCPU-hours.", "Its runs, timed or not, include those on the perfect crystal, but not any shared ones behind its element's energy."]}}